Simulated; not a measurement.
{"formula": "YBiCr2O8", "space_group": "F222", "property": "dielectric response", "method": {"name": "PBEsol+U (U = 2.8 eV on Cr) perturbation theory, at 0 K, in its magnetic order", "program": "dft", "known_error": "In our tests of PBEsol on magnetic insulators, nearly all with a U, the electronic permittivity was typically 17% above the measured one (17 crystals, whose mean errors ran from 5 to 40%), and the static one typically 15% off, mostly too high, and at worst by about 43% (19, many measured at room temperature)."}, "notes": ["The remaining notes are on the crystal's structure and ground state.", "r²SCAN+U can choose the wrong magnetic order, or give one to a crystal that really has none.", "With a U, an order of the d orbitals can distort a crystal far more than it really does."], "values": {"static_permittivity": null, "electronic_permittivity": null, "ionic_permittivity": null, "refractive_index": null, "principal_refractive_indices": null, "birefringence": null, "reflectance_below_the_gap": null, "electronic_polarisability_Å3_per_formula_unit": null, "static_permittivity_tensor": null, "electronic_permittivity_tensor": null, "born_charges_e": null, "infrared_active_frequencies_cm-1": null, "permittivity_that_each_adds": null, "other_optical_frequencies_cm-1": null, "highest_polar_longitudinal_frequency_cm-1": null}, "structure": {"cell": {"a": 6.331, "b": 10.078, "c": 10.277}, "sites": [["Y", "4a", 0, 0, 0], ["Bi", "4c", 0.25, 0.25, 0.25], ["Cr", "4b", 0, 0, 0.5], ["Cr", "4d", 0.25, 0.25, 0.75], ["O", "16k", 0.081, 0.1597, 0.8431], ["O", "16k", 0.1753, 0.093, 0.4147]], "relaxed_in": "r²SCAN+U (U = 1 eV on Cr)", "starting_structure": "a calculated one, made by putting other elements into a structure from the Materials Project or the Crystallography Open Database and relaxing it with the learned potential PET-OMat"}, "ground_state": {"method": "r²SCAN+U", "program": "dft", "energy_above_hull_meV_per_atom": 48, "magnetic_order": "ferromagnetic"}, "notes_on_the_results": {"notes": ["In r²SCAN+U the gap is under 0.3 eV, so the crystal was relaxed again in PBEsol+U, with a U of 2.8 eV on Cr. These results are for that crystal, and the structure that is given is the one from which it began. The new cell is 0.8% smaller, and its gap on the k-mesh is 0.10 eV.", "The numbers that follow are only as calculated, and are too unsure to count as results. In PBEsol+U the gap is only 0.10 eV, just under our limit of 0.1 eV, below which the response to a field may not be converged.", "Electronic permittivity ε∞, with the ions held: 20.03 along a, 7.97 along b and 8.80 along c, with a mean of 12.27. Well below the gap and above the vibrations, the mean gives a refractive index of 3.502, and the birefringence is 1.652. The least direct gap is only 0.28 eV in PBEsol+U, whose gaps are usually too narrow, and spin–orbit coupling is left out, so the electronic permittivity and the figures that follow from it may be far off.", "Born charges in e, as means over directions: Y +4.57 (principal values +3.91, +4.61 and +5.19), Bi +5.92 (principal values +4.86, +5.80 and +7.11), Cr1 +4.31 (principal values +2.41, +3.74 and +6.78), Cr2 +4.01 (principal values +2.06, +3.67 and +6.30), O1 −2.37 (principal values −4.27, −2.07 and −0.76), O2 −2.34 (principal values −4.89, −1.56 and −0.56).", "Static permittivity, with the ions free and the cell held: 102 along a, 18.6 along b and 24.1 along c, with a mean of 48.2. Of the 35.9 that the ions add to the mean permittivity, 9.65 comes from the vibration at 69 cm⁻¹ (kinetic energy 64% O and 27% Bi), 9.63 from that at 77 cm⁻¹ (64% O and 28% Bi) and 6.49 from that at 168 cm⁻¹ (48% Y, 42% O and 11% Cr). The polar vibrations' mean frequency, weighted by what each adds and taken over inverse squares, is 91 cm⁻¹.", "Optical vibrations at Γ, without the longitudinal shift, run from 69 to 849 cm⁻¹, and number 33. The lowest optical vibration's kinetic energy is 64% O and 27% Bi, and the highest one's 100% O. With the field that a long polar wave brings, the polar vibrations reach 842 cm⁻¹ at most, so the highest frequency is still the 849 of one that isn't polar.", "The remaining notes are on the crystal's structure and ground state.", "The crystal's relaxation began in space group I-4m2 with 12 atoms in the primitive cell, and didn't keep that symmetry.", "In our tests on oxides of tetravalent or pentavalent Cr, so narrow a gap in r²SCAN with a U was typically a quarter of HSE06's. So it may be several times too narrow, though the only one that we could set against measurement was too wide."]}, "run_times": {"this_property": ["PBEsol+U single point, 5 runs (12 atoms, spin-polarised): from 10 s (32 k-points, light settings) to 78 s (256 k-points) on 4 vCPUs (Intel Xeon), summing to 2.3 min.", "PBEsol+U search for the lowest filling of the orbitals, 2 runs (12 atoms, 3×3×3 k-mesh, spin-polarised, light settings): 13 s to 2.8 min each on 4 vCPUs (Intel Xeon).", "PBEsol+U relaxation, 2 runs (12 atoms, spin-polarised): 26 s (576 k-points, 2 steps) and 36 s (5×5×5 k-mesh, 8 steps) on 16 vCPUs.", "PBEsol+U single point with band energies, 3 runs (12 atoms, 576 k-points, spin-polarised): from 26 s (bands at 56 k-points) to 74 s (bands at 151 k-points) on 16 vCPUs, summing to 2.2 min.", "PBEsol+U DFPT Γ-point phonons, permittivity and Born charges with their ground state (12 atoms, 240 k-points, 960-point k-mesh for the field's response in a reduced basis, spin-polarised): 13 min on 16 vCPUs (AMD EPYC).", "Together these used 4.7 vCPU-hours."]}}